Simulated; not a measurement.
{"formula": "Li2MnBr4", "space_group": "Cmmm", "property": "refractive index and optical absorption", "method": {"name": "r²SCAN+U by independent particles, moved to HSE06's gap, without excitons, local fields, phonons or spin–orbit coupling", "program": "dft", "known_error": "We have no test on magnets, and in our tests on 54 other crystals with direct gaps over 1.2 eV, it missed the refractive index measured below the gap by 3% on average."}, "notes": ["In a magnet one shift for all transitions is crude, and those within an ion's own shell, which colour many such crystals, are missing.", "The onsets share the error of HSE06's gap. We have no test on such salts of divalent manganese, and in our tests on ten ionic halides without moments, to which it gave 4 to 6 eV, HSE06 was 1.1 to 2.6 eV narrower than the measured band gap.", "The remaining notes are on the crystal's structure and ground state.", "In our tests on five chlorides and bromides, the gap in r²SCAN with a U was up to 1.5 eV too narrow.", "r²SCAN+U can choose the wrong magnetic order, or give one to a crystal that really has none."], "structure": {"cell": {"a": 7.798, "b": 11.061, "c": 3.885}, "sites": [["Li", "4e", 0.25, 0.25, 0], ["Mn", "2c", 0.5, 0, 0.5], ["Br", "4g", 0.259, 0, 0], ["Br", "4j", 0, 0.2563, 0.5]], "relaxed_in": "r²SCAN+U (U = 1.7 eV on Mn)", "starting_structure": "a calculated one from the Materials Project"}, "values": {"refractive_index_at_long_wavelengths": 1.85, "electronic_permittivity": 3.43, "refractive_index_at_589_nm": 1.89, "refractive_index_at_589_nm_by_polarisation": {"along a": 1.88, "along b": 1.89, "along c": 1.9}, "birefringence_at_long_wavelengths": 0.018, "birefringence_at_589_nm": 0.021, "abbe_number": 34, "onset_of_direct_absorption_at_1_per_μm_eV": 5.32, "onset_above_band_gap_eV": 0.79, "onset_of_direct_absorption_at_10_per_μm_eV": 5.93, "direct_absorption_at_589_nm_per_μm": 0, "efficiency_of_an_ideal_solar_cell_0.5_μm_thick_by_direct_absorption_percent": 0.0}, "ground_state": {"method": "r²SCAN+U", "program": "dft", "energy_above_hull_meV_per_atom": 3, "magnetic_order": "antiferromagnetic"}, "notes_on_the_results": {"notes": ["Every transition is moved up by 0.66 eV, which makes the least direct gap 4.52 eV, as in HSE06. That is also its band gap.", "The transition across r²SCAN+U's least direct gap is forbidden or nearly so: its Kane energy 2|p|²/m is under 0.01 eV. The first transition at that point whose mean Kane energy is 1 eV or more lies 1.37 eV higher.", "Direct absorption that is under 1 per μm, but can still matter in a thick piece, begins at the least direct gap of 4.52 eV.", "Some polarisation reaches 1 per μm at 5.14 eV, and at 5.36 eV all of them do, a spread of 0.23 eV. By axis, it is first reached at 5.36 eV along a, 5.14 eV along b and 5.31 eV along c. In between, the strongest absorption falls back to 0.68 per μm, at 5.25 eV.", "Up to 12 eV, the mean ε₂, smoothed, has peaks of 5.3 at 7.9 eV, 7.1 at 9.2 eV and 6.1 at 10.5 eV."]}, "run_times": {"this_property": ["HSE06 single point with band energies (14 atoms, 20 k-points, bands at 8 k-points, spin-polarised): 22 s on 16 vCPUs (AMD EPYC).", "r²SCAN+U single point with independent-particle optics, 2 runs (14 atoms, 120 k-points, spin-polarised): 21 s (1 k-point for the optics, 42 empty bands) and 4.2 min (72 empty bands) on 16 vCPUs (AMD EPYC).", "Together these used 79 vCPU-minutes."]}}